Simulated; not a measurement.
{"formula": "CaReO4Cl·2H2O", "space_group": "Cmcm", "property": "lattice thermal conductivity", "of": {"temperature_K": 600}, "method": {"name": "the phonons' Boltzmann equation by relaxation times, with three-phonon and isotope scattering, and wave-like tunnelling between branches, on forces from r²SCAN", "program": "The DFT code and phono3py 4.13, with our own scripts for the force constants", "known_error": "In our tests near 300 K, some in PBEsol, crystals that were too anharmonic for this method or had imaginary modes came out at 0.3 to 4 times the measured value."}, "notes": ["Hydrogen's zero-point motion is large, and its effect on the force constants is left out. An element's sites are numbered in the order in which the structure lists them.", "The values leave out spin–orbit coupling.", "The remaining notes are on the crystal's structure and ground state.", "The gap in r²SCAN is typically 20 to 30% too narrow, by our tests."], "caution": "Some of these results are doubtful; see the notes after them.", "values": {"conductivity_W_per_m_K": null}, "structure": {"cell": {"a": 7.033, "b": 14.19, "c": 6.653}, "sites": [["Ca", "4c", 0, 0.091, 0.25], ["Re", "4c", 0, 0.742, 0.25], ["O", "8e", 0.2024, 0, 0], ["O", "8f", 0, 0.1853, 0.5424], ["O", "8g", 0.1989, 0.6711, 0.25], ["H", "16h", 0.2101, 0.4556, 0.0658], ["Cl", "4c", 0, 0.3848, 0.25]], "relaxed_in": "r²SCAN", "starting_structure": "a measured one from the Crystallography Open Database"}, "ground_state": {"method": "r²SCAN", "program": "dft", "energy_above_hull_meV_per_atom": 0, "magnetic_order": "none"}, "notes_on_the_results": {"notes": ["The conductivity isn't settled, since the fitted force constants give imaginary phonons, among them one of 8i cm⁻¹ at Γ, with 100% of its kinetic energy on O (50% on O2 and 49% on O3), which may be the fit's error or a real instability.", "With the imaginary modes simply left out, phono3py gives 0.81 W/(m K) at 600 K, as a mean over directions, with principal values from 0.64 to 0.95. That is by relaxation times and tunnelling, and without four-phonon scattering. It may be far off, and counts as no value. In our test in DFT, five real crystals with modes of up to 110i cm⁻¹ came out at 0.3 to 1.9 times their measured conductivities.", "Its harmonic spectrum, by frozen waves, leaves it unsettled whether any mode is imaginary. The lowest came out at 12i cm⁻¹ at Γ."]}, "run_times": {"this_property": ["Drawing of randomly displaced supercells: 3 s on 4 vCPUs (AMD EPYC).", "r²SCAN single point, 56 runs: from 5 s (78 atoms, 4 k-points) to 29 s (130 atoms, 2×2×2 k-mesh) on 16 vCPUs (AMD EPYC), summing to 11 min.", "r²SCAN single point, 2 runs (78 atoms, 2 k-points): 14 s each on 4 vCPUs (AMD EPYC).", "r²SCAN DFPT permittivity and Born charges with their ground state (26 atoms, 36 k-points, further k-points of its own for the field's response): 13 s on 16 vCPUs (AMD EPYC).", "phono3py, harmonic phonons, after a fit of force constants to given forces (26 atoms, 210 q-points): 69 s on 16 vCPUs (Intel Xeon).", "phono3py, phonon Boltzmann transport by relaxation times with three-phonon scattering, after a fit of force constants to given forces (26 atoms, 210 q-points): 2.4 min on 16 vCPUs (AMD EPYC).", "Together these used 4.0 vCPU-hours."]}}